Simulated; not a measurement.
{"material": "perovskite SrSnO₃, as a (111) film at 0% biaxial strain", "wanted": "its permittivity, soft modes and gap, as a capacitor's dielectric", "series": ["perovskite SrMO₃, as a (111) film at 0% biaxial strain: M changes", "perovskite SrSnO₃, as a (hkl) film at 0% biaxial strain: the film's plane changes", "perovskite ASnO₃, as a (111) film at 0% biaxial strain: A changes", "perovskite SrSnO₃, as a (111) film under biaxial strain: the strain changes"], "method": "Plane-wave PAW DFT in VASP 6.6.1 (a patched build, r10), at 0 K and without spin, in a neutral periodic cell, Sr₄Sn₄O₁₂. It has a cutoff of 600 eV, mostly the GW potentials, a correction for Pulay stress, and 16 k-points, moved a quarter of a step off Γ. The learned potential PET-MAD searched for distortions from 33 shaken starts, and PBEsol relaxed its lowest 2 minima and went on from the lowest. Each functional relaxed the atoms and the lattice itself, and went on downhill wherever a vibration at Γ was unstable, alone or with a strain, whose stiffness was taken from the learned potential. So only distortions with this cell's period were tried. The film is a bulk cell with no surfaces, which can stretch and shear out of its plane. Its strain is counted from the stress-free cell's lattice in the same functional, made cubic at its own volume, and is positive in tension. Force constants are by central differences: along all 57 directions in PBEsol, and along the soft and polar ones (11 in r²SCAN+rVV10 and 11 in the LDA) in the others, with PBEsol's between the rest. Optical permittivities and Born charges are by perturbation theory, which VASP doesn't have for meta-GGAs. So each permittivity that is labelled r²SCAN+rVV10 has that functional's structure and forces, but PBEsol's optical part and Born charges on that structure. For fields of 1 MV/cm, the atoms are relaxed at fixed strain under the field's forces on their zero-field Born charges, with the symmetry that the field leaves. Gaps are on a finer mesh through Γ. A hybrid's is for the r²SCAN+rVV10 structure, as PBEsol's gap there plus the hybrid's change from it on a coarse mesh. The dielectric-dependent hybrid is PBE0 with its share of exact exchange set to 1 over PBEsol's mean optical permittivity there.", "definitions": "Permittivities are relative and at fixed strain, for one domain with classical ions at 0 K, and have no part from moving walls, hopping defects or carriers. a, b and c are the conventional axes of the ideal perovskite structure, as this cell deforms them. Where it shears them, values along a, b and c are along the three perpendicular directions that lie nearest to them. A mean is a third of the trace. A numerical range is for every force constant being 0.1 eV/Å² stiffer or softer, and a permittivity is given as over a value where a direction that carries a dipole is too flat to resolve. The permittivity between two fields is the change in electric displacement over the change in field, each applied to the relaxed cell. An axis's soft mode is the lowest transverse vibration that gives at least a tenth of the ions' permittivity along it, or else the one that gives most. Where several give about a tenth, a slight change in the forces can change which that is. Even with no strain, a film's plane can split equal vibrations, and so their share. Vibrations within 5 per cm of each other count as one. A negative frequency is an imaginary one. A polar distortion is one that allows a polarisation which the ions on their ideal sites wouldn't, and may be only a dopant's off-centring. Shifts are from the nearest ideal sites, less the anions' mean shift. Their polarisation has no part from the electrons, and includes that of the atoms that move around a dopant or vacancy, which isn't ferroelectricity. Space groups hold within 0.012 Å, and coordinations are Hoppe's effective ones. A cell's framework is the bonds of the cations on Sn's sites, up to 1.3 times each one's mean length. The cell counts as its phase while it keeps most of the ideal framework's bonds, gains few others, and keeps roughly its shape, so it may be tilted, distorted, or rebuilt around a dopant.", "known_errors": ["Against measurements, where the first method is judged by marks that were set beforehand. In these checks alone, a cell with any polar distortion counts as having a 1/ε of 0, since none of the measured crystals is ferroelectric.", "1/ε of zirconates, hafnates, scandates and like perovskites at room temperature, in r²SCAN+rVV10, PBEsol and the LDA: 22 values are off by a mean 10%, 13% and 11%, or with signs −2.5%, −8% and −2.3% (mark 20%). That passes.", "1/ε between undoped oxides or their axes, in r²SCAN+rVV10, PBEsol and the LDA: 20 changes are off by 23%, 24% and 26% of their mean size (mark 50%); the sign is right in 20, 20 and 20 of 20 (mark 80%). That passes. Scored again afterwards, with each polar cell's own permittivity: 20 changes are off by 24%, 26% and 26% of their mean size; the sign is right in 20, 19 and 20 of 20.", "Anatase's soft mode under strain, with no measurement on strained rutile, in r²SCAN+rVV10, PBEsol and the LDA: 3 changes are off by 113%, 121% and 62% of their mean size (mark 50%); the sign is right in 3, 3 and 3 of 3 (mark 100%). That misses.", "The permittivity in a field has no check against measurements for such oxides.", "Undoped oxides' soft modes at room temperature, in r²SCAN+rVV10, PBEsol and the LDA: 11 values are off by a mean 17%, 27% and 15%, or with signs −14%, −27% and −9% (mark 15%). That misses.", "Lattice constants from rutile to RuO₂, IrO₂ and SnO₂, in r²SCAN+rVV10, PBEsol and the LDA: 6 changes are off by 10%, 17% and 16% of their mean size (mark 20%); the sign is right in 6, 6 and 6 of 6 (mark 100%). That passes.", "Undoped oxides' lattice constants at room temperature, in r²SCAN+rVV10, PBEsol and the LDA: 12 values are off by a mean 0.2%, 0.3% and 1.2%, or with signs −0.2%, −0.3% and −1.2% (mark 0.5%). That passes.", "Undoped oxides' optical permittivity, which for the first method is PBEsol's on its structure, in r²SCAN+rVV10, PBEsol and the LDA: 7 values are off by a mean 15%, 16% and 15%, or with signs 15%, 16% and 15% (mark 10%). That misses.", "Undoped oxides' gaps, mostly optical ones, in HSE06, the dielectric-dependent hybrid, r²SCAN+rVV10, PBEsol and the LDA: 18 values are off by a mean 8%, 6%, 29%, 42% and 40%, or with signs −2.6%, 3.0%, −29%, −42% and −40% (mark 10%); 11 changes are off by 38%, 20%, 38%, 48% and 43% of their mean size (mark 50%); the sign is right in 10, 11, 10, 9 and 10 of 11 (mark 80%). That passes.", "A ferroelectric cell's permittivity is that of one frozen domain. So a dopant or strain that makes it more polar can lower it here, and yet raise it at room temperature, by bringing the Curie point nearer. No such permittivity has a check against measurements.", "A finer k-mesh moved a soft mode's force constant by up to 0.1 eV/Å² in rutile, anatase and SrTiO₃, which is about 3% of a permittivity of 100, and 30% of one of 1,000. Equivalent axes can differ by as much. Four cases were repeated whole on finer meshes, which moved their gaps by under 1%.", "In the first 63 repeats in Quantum ESPRESSO, with other potentials, PBEsol's 1/ε differed by a median 3%. Soft crystals differed more: KTaO₃'s permittivity was about 330 here and 2,500 there, and BaO's 109 and 75.", "The learned potential slightly favours polar forms. Of the first 135 cells that were searched again from another seed, two ended lower, by 1 and 4 meV per formula unit. "], "static_permittivity_normal_to_the_film": {"r²SCAN+rVV10": 16.8, "PBEsol": 17.8, "LDA": 16.7}, "static_permittivity_along_a_b_c": {"r²SCAN+rVV10": [15.9, 15.9, 16.3], "PBEsol": [16.8, 16.8, 18.0], "LDA": [15.7, 15.7, 16.9]}, "mean_static_permittivity": {"r²SCAN+rVV10": 16.0, "PBEsol": 17.2, "LDA": 16.1}, "principal_static_permittivities": {"r²SCAN+rVV10": [14.7, 16.3, 17.1], "PBEsol": [15.8, 17.7, 18.0], "LDA": [14.9, 16.6, 16.9]}, "optical_permittivity_along_a_b_c": {"PBEsol on the r²SCAN+rVV10 structure": [4.44, 4.44, 4.43], "PBEsol": [4.5, 4.5, 4.48], "LDA": [4.38, 4.38, 4.36]}, "normal to the film": {"static_permittivity's_numerical_range": {"r²SCAN+rVV10": [16.6, 17.1], "PBEsol": [17.5, 18.1], "LDA": [16.4, 16.9]}, "permittivity_between_fields_of_±1_MV_per_cm": {"r²SCAN+rVV10": 16.9, "PBEsol": 17.8, "LDA": 16.6}, "polarisation_gained_in_each_field_uC_per_cm2": {"r²SCAN+rVV10": [1.4, 1.4], "PBEsol": [1.48, 1.48], "LDA": [1.38, 1.38]}, "energy_stored_in_each_field_J_per_cm3": {"r²SCAN+rVV10": [0.7, 0.7], "PBEsol": [0.74, 0.74], "LDA": [0.69, 0.69]}}, "soft_mode_along_a_b_c_per_cm": {"r²SCAN+rVV10": [151, 151, 149], "PBEsol": [150, 150, 119], "LDA": [158, 158, 147]}, "its_share_of_the_ions'_permittivity": {"r²SCAN+rVV10": [0.3], "LDA": [0.2, 0.2, 0.3]}, "the_cell's_lowest_and_highest_optical_vibration_per_cm": {"PBEsol": [94, 711]}, "gap_eV": {"r²SCAN+rVV10": 2.67, "PBEsol": 2.0, "LDA": 2.26, "HSE06": 3.63, "dielectric-dependent hybrid": 4.14}, "dielectric-dependent_hybrid's_share_of_exact_exchange": 0.225, "space_group": {"r²SCAN+rVV10": "Pnma", "PBEsol": "Pnma", "LDA": "Pnma"}, "a_b_c_A": {"r²SCAN+rVV10": [4.039, 4.039, 4.035], "PBEsol": [4.05, 4.05, 4.038], "LDA": [4.011, 4.011, 3.999]}, "angles_deg": {"r²SCAN+rVV10": [90.0, 90.0, 90.0], "PBEsol": [90.0, 90.0, 89.8], "LDA": [90.0, 90.0, 89.8]}, "volume_per_formula_unit_A3": {"r²SCAN+rVV10": 65.83, "PBEsol": 66.21, "LDA": 64.34}, "mean_polar_shift_of_Sn_along_a_b_c_A": {"r²SCAN+rVV10": [0.0, 0.0, 0.0], "PBEsol": [0.0, 0.0, 0.0], "LDA": [0.0, 0.0, 0.0]}, "mean_angle_at_the_anions_that_join_octahedra_deg": {"r²SCAN+rVV10": 158.0, "PBEsol": 155.8, "LDA": 155.7}, "as_a_film": {"normal_along_a_b_c": [0.58, 0.58, 0.58], "mean_stress_in_the_plane_GPa": {"r²SCAN+rVV10": 0.0, "PBEsol": 0.2, "LDA": 0.3}, "energy_over_the_stress-free_cell_meV_per_formula_unit": {"r²SCAN+rVV10": -0.1, "PBEsol": 0.0, "LDA": 0.1}}, "what_explains_them_in_r²SCAN+rVV10": {"by_element": {"Sr": {"mean_bond_A": 2.672, "shortest_bond_A": 2.509, "coordination": 8.4, "largest_shift_A": 0.16, "mean_PBEsol_born_charge_along_a_b_c_e": [2.54, 2.54, 2.5]}, "Sn": {"mean_bond_A": 2.057, "shortest_bond_A": 2.056, "coordination": 6.0, "largest_shift_A": 0.0, "mean_PBEsol_born_charge_along_a_b_c_e": [4.28, 4.28, 4.29]}, "O": {"largest_shift_A": 0.4, "mean_PBEsol_born_charge_along_a_b_c_e": [-2.28, -2.28, -2.26]}}, "framework's_bonds": {"ideal": 24, "lost": 0, "new": 0}, "valence_edge": {"over_the_mean_potential_at_the_oxygen_cores_eV": 121.79, "elements'_shares": {"O": 0.95}}, "conduction_edge": {"over_the_mean_potential_at_the_oxygen_cores_eV": 124.46, "elements'_shares": {"O": 0.49, "Sn": 0.46}}}, "changes": {"from": "perovskite SrSnO₃, stress-free", "1000 over the mean static permittivity": {"r²SCAN+rVV10": 0.0, "PBEsol": -0.3, "LDA": -0.3, "methods_agree_on_the_sign": "too close to tell"}, "the gap, in eV": {"r²SCAN+rVV10": 0.0, "PBEsol": -0.01, "LDA": -0.01, "HSE06": 0.0, "dielectric-dependent hybrid": 0.0, "methods_agree_on_the_sign": "too close to tell"}}, "r²SCAN+rVV10_structure": {"cell_A": [[4.041, 4.041, -0.005], [4.037, -4.037, 0.0], [-0.003, -0.003, -8.07]], "fractional_positions": {"Sr": "0.9732 0.0055 0.5000; 0.0268 0.9945 0.0000; 0.4732 0.4945 0.5000; 0.5268 0.5055 0.0000", "Sn": "0.0000 0.5000 0.7500; 0.0000 0.5000 0.2500; 0.5000 0.0000 0.7500; 0.5000 0.0000 0.2500", "O": "0.0133 0.5679 0.5000; 0.9867 0.4321 0.0000; 0.2173 0.2169 0.7143; 0.5133 0.9321 0.5000; 0.2173 0.2169 0.2857; 0.4867 0.0679 0.0000; 0.2827 0.7169 0.7857; 0.2827 0.7169 0.2143; 0.7173 0.2831 0.7143; 0.7827 0.7831 0.7857; 0.7173 0.2831 0.2857; 0.7827 0.7831 0.2143"}}, "run_times": ["a search with the learned potential PET-MAD, 2 runs (20 atoms): 52 to 63 s each on 16 vCPUs (Intel Xeon).", "PBEsol relaxation in VASP, 5 runs (20 atoms): 110 to 254 s each on 16 vCPUs (AMD EPYC, Intel Xeon).", "PBEsol forces on displaced atoms in VASP, 5 runs (20 atoms): 590 to 1,072 s each on 16 vCPUs (AMD EPYC, Intel Xeon).", "r²SCAN+rVV10 relaxation in VASP, 2 runs (20 atoms): 541 to 648 s each on 16 vCPUs (AMD EPYC).", "PBEsol permittivity and Born charges by perturbation theory in VASP, 3 runs (20 atoms): 1,121 to 2,349 s each on 16 vCPUs (AMD EPYC, Intel Xeon).", "r²SCAN+rVV10 forces on displaced atoms in VASP, 7 runs (20 atoms): 509 to 982 s each on 16 vCPUs (AMD EPYC, Intel Xeon).", "r²SCAN+rVV10 relaxation under constant forces in VASP (20 atoms): 1,202 s on 16 vCPUs (AMD EPYC).", "r²SCAN+rVV10 levels on a fine mesh in VASP (20 atoms): 249 s on 16 vCPUs (Intel Xeon).", "PBEsol relaxation under constant forces in VASP (20 atoms): 199 s on 16 vCPUs (AMD EPYC).", "PBEsol levels on a fine mesh in VASP, 3 runs (20 atoms): 168 to 277 s each on 16 vCPUs (AMD EPYC).", "LDA relaxation in VASP, 2 runs (20 atoms): 144 to 261 s each on 16 vCPUs (AMD EPYC).", "LDA forces on displaced atoms in VASP, 4 runs (20 atoms): 93 to 911 s each on 16 vCPUs (AMD EPYC).", "LDA permittivity and Born charges by perturbation theory in VASP (20 atoms): 1,678 s on 16 vCPUs (AMD EPYC).", "LDA relaxation under constant forces in VASP (20 atoms): 177 s on 16 vCPUs (AMD EPYC).", "LDA levels on a fine mesh in VASP (20 atoms): 241 s on 16 vCPUs (AMD EPYC).", "HSE06 single point in VASP, 2 runs (20 atoms): 448 to 765 s each on 32 vCPUs (AMD EPYC, Intel Xeon).", "dielectric-dependent hybrid single point in VASP (20 atoms): 581 s on 32 vCPUs (AMD EPYC)."]}